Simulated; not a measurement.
{"formula": "V2CSb", "space_group": "P6_3/mmc", "property": "Bader charges", "method": {"name": "r²SCAN, with Bader's analysis of the density", "program": "our DFT code", "known_error": "In our tests on over 100 crystals, our DFT code's and VASP's mean charges of an element differed by 0.01 e in the median, and by about 0.3 e at most, in perchlorates, where our DFT code's match a calculation with all the electrons."}, "notes": ["A Bader charge is not an oxidation state: in a salt it's usually smaller, and in an alloy it also counts how the atoms share the space.", "Our own script averages the atoms' charges, and gives any maximum of the density on a bond between two like atoms of a non-metal or metalloid to those atoms.", "Electrons between the atoms, as in an electride, count as an atom's unless the density has a maximum there.", "The values leave out spin–orbit coupling.", "The remaining notes are on the crystal's structure and ground state.", "r²SCAN can give a metal moments that are too large, or that the real one lacks, and can choose the wrong order."], "values": {"mean_charges_e": {"V": 1.25, "C": -1.85, "Sb": -0.66}, "mean_basin_volumes_Å3": {"V": 9.5, "C": 11.9, "Sb": 23.6}}, "structure": {"cell": {"a": 3.166, "c": 12.564}, "sites": [["V", "4f", "1/3", "2/3", 0.5775], ["C", "2a", 0, 0, 0], ["Sb", "2c", "1/3", "2/3", 0.25]], "relaxed_in": "r²SCAN", "starting_structure": "a calculated one from the Open Quantum Materials Database"}, "ground_state": {"method": "r²SCAN", "program": "our DFT code", "energy_above_hull_meV_per_atom": 124, "magnetic_order": "antiferromagnetic"}, "run_times": {"this_property": ["Our DFT code, r²SCAN single point with Bader charges (8 atoms, 1,024 k-points, spin-polarised): 1.9 min on 4 vCPUs (Intel Xeon)."]}}